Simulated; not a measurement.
{"formula": "HfZrCo4", "space_group": "F-43m", "property": "magnetic moments under pressure", "method": {"name": "r²SCAN, from cells of slightly less and more volume with the shape and atoms relaxed, at 0 K", "program": "dft", "known_error": "In our tests of r²SCAN on three strongly magnetic metals, the net moment's fall with pressure was within 12% of the measured one in two of them, but three times too small in YFe₂, and in 29 crystals whose d ln m/d ln V was 1 or more, another meta-GGA found no magnetic order in half, and typically differed by a factor of two in the rest."}, "notes": ["The values leave out spin–orbit coupling.", "The remaining notes are on the crystal's structure and ground state.", "r²SCAN puts the magnetic metals Cr, Fe and Co too low in energy beside many of their compounds, so one that has been made can seem unstable, most of all where that element is among its competing phases.", "r²SCAN can give a metal moments that are too large, or that the real one lacks, and can choose the wrong order."], "values": {"log_moment_slope_with_log_volume": 1.64, "hydrostatic_bulk_modulus_GPa": 175}, "structure": {"cell": {"a": 6.919}, "sites": [["Hf", "4a", 0, 0, 0], ["Zr", "4c", 0.25, 0.25, 0.25], ["Co", "16e", 0.6252, 0.6252, 0.6252]], "relaxed_in": "r²SCAN", "starting_structure": "a calculated one from the Alexandria database"}, "ground_state": {"method": "r²SCAN", "program": "dft", "energy_above_hull_meV_per_atom": 37, "magnetic_order": "ferromagnetic"}, "notes_on_the_results": {"notes": ["With 2% less and more volume (steps of 0.02 in ln V), and the shape and atoms relaxed, in the same magnetic order, the pressure changes by +3.66 and −3.34 GPa, which is a bulk modulus of 175 GPa.", "The integral of the spin density's size, which is 1.15 μB per atom, changes by −3.25% when squeezed and by +3.31% when stretched, so d ln m/d ln V is 1.64. The net moment changes by −0.045 and +0.048 μB per formula unit."]}, "run_times": {"this_property": ["r²SCAN relaxation in a fixed cell, 3 runs (6 atoms, 10×10×10 k-mesh, spin-polarised, 1 step): 7 to 9 s each on 16 vCPUs, summing to 25 s."]}}